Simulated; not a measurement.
{"fragment": "MoO2Cl", "formula": "MoO2Cl", "covered_by": "Si*, 19 in the cell, or 16.9 a nm²", "face": "Mo(110)", "about": "Part of a network of reactions for the thermal atomic layer deposition of Mo on itself. The slab was cut from the crystal at rev-vdW-DF2's lattice (a = 3.149 Å), and is 6.7 Å thick, with its lowest 50% of atoms held. In rev-vdW-DF2's tests of this slab with Cl, CO and an adatom, a finer k-mesh than the energies' moved an energy of adsorption by up to 0.03 eV (1.5%), a wider cell (where the site was the same) by 0.02 eV (0.8%), and more held layers by 0.02 eV (0.9%), where the percentages are of those energies' mean size. ", "method": "Plane-wave PAW DFT in our DFT code. rev-vdW-DF2 made the structures and vibrations, from starts that learned potentials proposed, and r²SCAN+rVV10, optB88-vdW and RPBE are single points on those structures. optB88-vdW is close kin to rev-vdW-DF2, so their agreement shows little. RPBE has no dispersion, so it binds large fragments too weakly, to the slab and to each other. A star marks what is adsorbed. Energies are electronic, with no zero-point energy unless they say so. PET-MAD ran with D3 dispersion. The slab is Mo64, with its lowest 32 atoms held, in a cell of 1.12 nm² by 25 Å, with a dipole correction. Its k-mesh is 2×2 shifted for structures and 3×3 for energies, which are extrapolated from a Gaussian smearing of 0.2 eV. Each energy had a search for lower electronic states. rev-vdW-DF2's also tested for a magnet, and the other methods have spin only where it found one. In a bond or a structure the slab's atoms are marked (s) and the layer's (l), and z is from the slab's highest atom under the layer alone. Atoms count as bonded within 1.22 times the sum of their covalent radii plus 0.1 Å, and hollows of different stacking aren't told apart. Wavenumbers are with the slab held still, so by the reduced mass the stretch of a bond to one of its atoms is too low, by up to about half where that atom is much the lighter. The layer is held still too, so the stretch of a heavy atom's bond to one of its light atoms can be several times too low. The layer serves as the surface. Its atoms stay near their places in the lowest arrangement found in which all touch the slab, and none of the slab's moves by over about 1.8 Å. Each energy is taken against that layer alone. Whatever the equation names is added to the whole layer. Whether such a layer would form, or last at a process's temperature, isn't tested here.", "the_layer_alone_in_rev-vdW-DF2": {"copies_by_their_bonds": {"Si to 3 Mo": 14, "no bond to the slab": 2, "Si to 4 Mo": 2, "Si to 1 Mo": 1}, "contacts_of_bonding_length_between_copies": {"Si–Si": 34}}, "known_errors": ["Against 9 binding energies of H, O and small molecules on Ru, Rh and Ir, derived from measurements, the mean absolute error was 0.33 eV (29% of the mean size) in rev-vdW-DF2, 0.49 (43%) in r²SCAN+rVV10, 0.33 (29%) in optB88-vdW and 0.29 (25%) in RPBE. In rev-vdW-DF2, all of them were too strong. RPBE's error is mostly that of NH₃ and two alkanes, which it binds too weakly or not at all. In rev-vdW-DF2, 7 differences between them of over 0.2 eV (0.61 on average) were 25% off, and 100% had the right sign. So rev-vdW-DF2 missed our pass mark (0.2 eV and 25%, with differences under 50% off and 85% right in sign). Trends between faces are barely tested. No measured case had a halogen, a precursor or a large ligand, or was on Mo or a compound.", "In all 26 whole reactions that were checked against tabulated enthalpies (of metal halides, carbonyls and RuO₄), all four methods put the way from the gaseous precursor to the film too far uphill, by a mean 1.6 to 1.9 eV a molecule (47% to 57% of the mean size). Their spread doesn't show this error, and how it's shared among the steps is unknown.", "That check is of clean faces. Among spectators only two values were checked, water's binding among O on Ru and CO's barrier to burning among O on Rh (with 0.44 of a layer, against the measured 0.5), and the mean absolute error was 0.18 eV (20% of the mean size) in rev-vdW-DF2, 0.33 (37%) in r²SCAN+rVV10, 0.18 (21%) in optB88-vdW and 0.27 (30%) in RPBE. These are too few for a pass.", "A lower arrangement may exist. A fragment that is no step's reactant has seldom had such a start.", "Of 161 random states and tops on covered faces, a search twice as long from another seed found one lower by over 0.1 eV for 29 (18%), by 1.12 eV at most, and only a higher one for 25. It found one for 1 of the 2 that had none.", "In 14 random cases with no spin in the narrower cells, VASP's r²SCAN+rVV10 gave the saddles' heights over their two ends within 0.008 eV of this program's on average (1.0% of their mean size), and 0.04 eV at worst."], "search": "The learned potential PET-MAD relaxed 112 starts, and then 64 changes to the lowest. Another learned potential relaxed the lowest again, with more starts. DFT relaxed 5 of the proposed structures.", "reaction": "MoO2Cl(g) → MoO2Cl*", "its_energy_eV": {"covered": {"rev-vdW-DF2": -3.75, "r²SCAN+rVV10": -3.66, "optB88-vdW": -3.81, "RPBE": -2.4, "range": "1.41 eV, 41% of their mean size (0.15 eV without RPBE)", "signs": "agree"}, "clean": {"rev-vdW-DF2": -5.51, "r²SCAN+rVV10": -5.95, "optB88-vdW": -5.48, "RPBE": -3.77}}, "rise_from_the_clean_face_eV": {"rev-vdW-DF2": 1.76, "r²SCAN+rVV10": 2.28, "optB88-vdW": 1.67, "RPBE": 1.37, "range": "0.91 eV, 51% of their mean size (0.61 eV without RPBE)", "signs": "agree"}, "in_rev-vdW-DF2": {"bonded": "Mo to 3 Si; O to 1 Si (×2)", "bonded_on_the_clean_face": "Mo to 4 Mo; Cl to 1 Mo; O to 3 Mo (×2)", "bonds_to_the_slab_Å": {"Mo1–Si(l)": [2.52, 2.7, 2.7], "O3–Si(l)": [1.72], "O4–Si(l)": [1.72]}, "own_bonds_Å": {"Mo1–Cl2": 2.3, "Mo1–O3": 1.87, "Mo1–O4": 1.87}, "bader_charge_e": -1.48, "bader_charges_e": {"Mo1": 1.54, "Cl2": -0.51, "O3": -1.26, "O4": -1.26}, "work_function_eV": {"the_layer_alone": 4.85, "with_it": 5.03}, "structure_Å": "Mo1 0.00 0.00 3.96; Cl2 1.71 -1.21 4.91; O3 -0.06 1.83 4.32; O4 -1.75 -0.56 4.32; Si(l) 0.16 -1.80 1.95; Si(l) -0.84 0.59 1.66; Si(l) 1.75 0.45 1.95; Si(l) -0.16 3.40 3.65; Si(l) -3.26 -0.98 3.65"}, "doubts": ["Some of these results are doubtful; see the notes after them."], "notes_on_the_results": {"doubts": ["In rev-vdW-DF2 1 of 5 starts of MoO2Cl* on the clean face didn't stay as they were. The lowest of those became MoO2* + Cl*, 0.40 eV below the given state, which may be short-lived."]}, "run_times": ["a search for a fragment's layers with the learned potential PET-MAD (89 atoms): 1,412 s on 16 vCPUs (AMD EPYC).", "anneals by molecular dynamics, and relaxations with a learned potential, and not DFT (83 atoms): 107 s on one shared H100.", "relaxations with a learned potential, and not DFT, 2 runs (83 to 87 atoms): 2 to 30 s each on one shared H100.", "rev-vdW-DF2 relaxation of a slab in our DFT code, 10 runs (83 to 87 atoms): 49 to 836 s each on 16 vCPUs (AMD EPYC, Intel Xeon).", "rev-vdW-DF2 single point on a slab in our DFT code, with a search for lower electronic states, 4 runs (83 to 87 atoms): 28 to 1,250 s each on 16 vCPUs (AMD EPYC, Intel Xeon).", "a search for a fragment's poses with the learned potential PET-MAD (87 atoms): 424 s on 16 vCPUs (AMD EPYC).", "r²SCAN+rVV10 single point on a slab in our DFT code, with a search for lower electronic states, 2 runs (83 to 87 atoms): 182 to 363 s each on 16 vCPUs (AMD EPYC, Intel Xeon).", "optB88-vdW single point on a slab in our DFT code, with a search for lower electronic states, 2 runs (83 to 87 atoms): 69 to 134 s each on 16 vCPUs (AMD EPYC, Intel Xeon).", "RPBE single point on a slab in our DFT code, with a search for lower electronic states, 2 runs (83 to 87 atoms): 36 to 54 s each on 16 vCPUs (AMD EPYC, Intel Xeon).", "rev-vdW-DF2 force constants of an adsorbate by finite differences in our DFT code (87 atoms): 954 s on 16 vCPUs (Intel Xeon)."]}